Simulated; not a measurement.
{"formula": "AgCu2PSe4", "space_group": "I-42m", "property": "point defect", "of": {"defect": "Ag vacancy"}, "method": {"name": "r²SCAN supercell at one k-point, searched from several starting structures in PBEsol, corrected for its size, and set against HSE06's band edges", "program": "VASP 6.6.1, with our DFT code for the band edges and the permittivity, and pydefect 0.10.1 for the correction", "known_error": "This sort of defect wasn't checked systematically, but donors' levels deeper than 0.1 eV were 0.4 eV from measured ones on average, and anion vacancies' 0.6 eV; formation energies were 0.5 eV off for Schottky and Frenkel pairs, nearly all in halides, and a like calculation of neutral oxygen vacancies was 0.8 eV off."}, "notes": ["The remaining notes are on the crystal's structure and ground state.", "r²SCAN puts Cu's and Ag's filled d levels too high, so such a compound's gap is typically 0.6 to 1.1 eV too narrow, and can close."], "caution": "Some of these results are doubtful; see the notes after them.", "values": {"host_band_gap_eV": 1.25, "stable_charges": [0, -1], "transition_levels": [{"charges": "0/-1", "above_valence_band_eV": 0.04, "below_conduction_band_eV": 1.21, "kind": "shallow acceptor"}], "formation_energy_with_fermi_level_at_valence_band_top_eV": {"0": 0.33, "-1": 0.37}, "formation_energy_with_fermi_level_in_mid_gap_eV": -0.26, "growth_for_these_energies": {"favours_the_defect": "most", "chemical_potentials_from_elements_at_0_K_eV": {"Ag": -0.31}, "in_equilibrium_with": ["elemental Se", "solid Ag₂PSe₃ from the Materials Project", "solid Cu₃PSe₄ from the Materials Project"]}, "opposite_growth": {"chemical_potentials_from_elements_at_0_K_eV": {"Ag": -0.19}, "in_equilibrium_with": ["solid Ag₂PSe₃ from the Materials Project", "solid Cu₃PSe₄ from the Materials Project", "solid Ag₇PSe₆ from the Materials Project"], "adds_to_formation_energy_eV": 0.12}}, "structure": {"cell": {"a": 5.788, "c": 10.389}, "sites": [["Ag", "2a", 0, 0, 0], ["Cu", "4d", 0, 0.5, 0.25], ["P", "2b", 0, 0, 0.5], ["Se", "8i", 0.2214, 0.2214, 0.3693]], "relaxed_in": "r²SCAN", "starting_structure": "a calculated one from the Alexandria database"}, "ground_state": {"method": "r²SCAN", "program": "our DFT code", "energy_above_hull_meV_per_atom": 0, "magnetic_order": "none"}, "notes_on_the_results": {"notes": ["Charges from +1 to −1 were calculated, in a supercell of 48 atoms whose images lie 10.5 Å apart. There, at one mean-value k-point, away from Γ, VASP relaxed six defect structures with PBEsol, and then, with r²SCAN, the best at each charge that the defect held. A relaxation stops, often at its first step in the second functional, once it is predicted to gain under 4 meV more in the first or 8 meV in the second, and that gain is counted. One that runs out of steps may have up to 50 meV left. The size correction (after Kumagai and Oba) uses a static permittivity of 12.1 to 12.3 by axis, from our DFT code's perturbation theory with r²SCAN. That functional gives this crystal a direct gap of only 0.53 eV, so the permittivity is a rough one, from a coarse k-mesh that avoids the points of high symmetry.", "Aligned by the mean electrostatic potential, HSE06's valence-band top lies 0.52 eV below r²SCAN's, and its conduction-band bottom 0.21 eV above r²SCAN's, whose gap is 0.53 eV with the supercell's settings. Unless it is said below, a deep level stays put while those edges move, so its depth changes by that edge's shift.", "The level (0/−1) is shallow: no deeper state of its hole was found by a search that began in PBEsol, and a hydrogen-like model with a calculated band mass of 0.44 free-electron masses binds it by roughly 0.041 eV.", "At a charge of −1, its 4 nearest Se (at first 2.65 Å away) move about 0.2 Å inwards.", "With the Fermi level less than 0.88 eV below the conduction-band bottom its energy is below zero, so it would form until it had pushed the Fermi level back."]}, "run_times": {"this_property": ["Our DFT code, r²SCAN single point (8 atoms, 75 k-points): 7 s on 4 vCPUs (AMD EPYC).", "Our DFT code, HSE06 single point with band energies (8 atoms, 5×5×5 k-mesh, bands at 4 k-points): 80 s on 16 vCPUs (AMD EPYC).", "Our DFT code, r²SCAN single point with band energies (8 atoms, 5×5×5 k-mesh, bands at 4 k-points): 10 s on 4 vCPUs (AMD EPYC).", "Our DFT code, r²SCAN DFPT permittivity and Born charges with their ground state (8 atoms, 75 k-points): 11 min on 4 vCPUs (AMD EPYC).", "Our DFT code, r²SCAN DFPT Γ-point phonons with their ground state (8 atoms, 75 k-points): 11 min on 16 vCPUs (AMD EPYC).", "pydefect, finite-size charge corrections, 5 runs: 2 s each on 4 vCPUs (AMD EPYC), summing to 10 s.", "Its runs, timed or not, include those on the perfect crystal, and any on an element, but not those behind its hull of competing phases."]}}